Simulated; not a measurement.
{"formula": "Zn7O2(AsO6)(AsO4)", "space_group": "Imma", "property": "spin–orbit splittings at the band edges", "method": {"name": "r²SCAN with spin–orbit coupling", "program": "dft", "known_error": "In our tests on 11 semiconductors with no atom heavier than tellurium, r²SCAN's split-off energies were typically 5% under the measured ones (in Carrier and Wei, arXiv:cond-mat/0403409), while its gaps are usually too narrow, and its spin splittings have had only one test against measurement (Sakano et al., arXiv:1205.3005)."}, "notes": ["The bands, and so the gap, were made self-consistent with spin–orbit coupling, with no atom moved.", "The crystal has an inversion, which with time reversal keeps every level twofold, so no band's spins are split.", "Coordinates of k are in the reciprocal axes of the conventional cell.", "The remaining notes are on the crystal's structure and ground state.", "The gap of an oxide of Zn, Cd, In or tetravalent Sn in r²SCAN is often half the real one."], "values": {"r²SCAN_gap_without_the_coupling_eV": 1.39, "r²SCAN_gap_with_the_coupling_eV": 1.39, "valence_top_at": "near k = (0, 0.97, 0.03)", "conduction_bottom_at": "Γ", "valence_spin_splitting_meV": 0, "valence_spin_splitting_coefficient_α_eV_Å": 0, "conduction_spin_splitting_meV": 0, "conduction_spin_splitting_coefficient_α_eV_Å": 0}, "structure": {"cell": {"a": 5.835, "b": 18.117, "c": 8.478}, "sites": [["Zn", "4c", 0.25, 0.25, 0.25], ["Zn", "8g", 0.25, 0.0905, 0.25], ["Zn", "8h", 0, 0.0709, 0.6319], ["Zn", "8h", 0, 0.1638, 0.9791], ["As", "4a", 0, 0, 0], ["As", "4e", 0, 0.25, 0.6234], ["O", "8h", 0, 0.0086, 0.2166], ["O", "8h", 0, 0.17, 0.2206], ["O", "8h", 0, 0.1724, 0.7352], ["O", "8i", 0.2404, 0.25, 0.5102], ["O", "16j", 0.2211, 0.0736, 0.9955]], "relaxed_in": "r²SCAN", "starting_structure": "a guess, made by putting other elements into another crystal's structure, and relaxing or resizing it with learned potentials"}, "ground_state": {"method": "r²SCAN", "program": "dft", "energy_above_hull_meV_per_atom": 0, "magnetic_order": "none"}, "notes_on_the_results": {"notes": ["Without the coupling, neither edge is a threefold level that lies clear of the other bands, so no split-off energy is given."]}, "run_times": {"this_property": ["r²SCAN+SOC single point with band energies (42 atoms, 24 k-points, with a search for the band edges over many further k-points): 41 s on 16 vCPUs (AMD EPYC)."]}}